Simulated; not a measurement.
{"fragment": "N", "formula": "N", "covered_by": "Me-amd*, 4 in the cell, or 2.5 a nm²", "abbreviations": {"Me-amd": "N,N'-dimethylacetamidinate, C4H9N2"}, "face": "Rh(111)", "about": "Part of a network of reactions for the thermal atomic layer deposition of Rh on itself. The slab was cut from the crystal at rev-vdW-DF2's lattice (a = 3.811 Å), and is 6.6 Å thick, with its lowest 50% of atoms held. In rev-vdW-DF2's tests of this slab with Cl, CO and an adatom, a finer k-mesh than the energies' moved an energy of adsorption by up to 0.01 eV (0.6%), a wider cell (where the site was the same) by 0.04 eV (2.1%), and more held layers by 0.06 eV (3.0%), where the percentages are of those energies' mean size. The clean slab has no moment in rev-vdW-DF2, but r²SCAN+rVV10 has a magnetic state that is 3 meV an atom lower, which isn't used.", "method": "Plane-wave PAW DFT in our DFT code. rev-vdW-DF2 made the structures and vibrations, from starts that learned potentials proposed, and r²SCAN+rVV10, optB88-vdW and RPBE are single points on those structures. optB88-vdW is close kin to rev-vdW-DF2, so their agreement shows little. RPBE has no dispersion, so it binds large fragments too weakly, to the slab and to each other. A star marks what is adsorbed. Energies are electronic, with no zero-point energy unless they say so. PET-MAD ran with D3 dispersion. The slab is Rh100, with its lowest 50 atoms held, in a cell of 1.57 nm² by 25 Å, with a dipole correction. Its k-mesh is 2×2 shifted for structures and 3×3 for energies, which are extrapolated from a Gaussian smearing of 0.2 eV. Each energy had a search for lower electronic states. rev-vdW-DF2's also tested for a magnet, and the other methods have spin only where it found one. In a bond or a structure the slab's atoms are marked (s) and the layer's (l), and z is from the slab's highest atom under the layer alone. Atoms count as bonded within 1.22 times the sum of their covalent radii plus 0.1 Å, and hollows of different stacking aren't told apart. Wavenumbers are with the slab held still, so by the reduced mass the stretch of a bond to one of its atoms is too low, by up to about half where that atom is much the lighter. The layer is held still too, so the stretch of a heavy atom's bond to one of its light atoms can be several times too low. The layer's copies are spectators, and whatever the equation names is added to them. Every structure has that same count, which stay whole on the slab but are arranged anew, and its energy is taken against the layer alone, as its own search arranged it, which needn't be the lowest way. What is added can squeeze the spectators into the rest of a small cell, which can cost more than on a wide face at this coverage. Only a metal atom that is added, bare or in a complex, may bond to spectators, and not if one of its ligands is their like. Any other bond to one counts as another species, and so as another step. Whether such a layer would form, or last at a process's temperature, isn't tested here.", "the_layer_alone_in_rev-vdW-DF2": {"copies_by_their_bonds": {"N to 1 Rh (×2)": 4}}, "known_errors": ["Against 9 binding energies of H, O and small molecules on Ru, Rh and Ir, derived from measurements, the mean absolute error was 0.33 eV (29% of the mean size) in rev-vdW-DF2, 0.49 (43%) in r²SCAN+rVV10, 0.33 (29%) in optB88-vdW and 0.29 (25%) in RPBE. In rev-vdW-DF2, all of them were too strong. RPBE's error is mostly that of NH₃ and two alkanes, which it binds too weakly or not at all. In rev-vdW-DF2, 7 differences between them of over 0.2 eV (0.61 on average) were 25% off, and 100% had the right sign. So rev-vdW-DF2 missed our pass mark (0.2 eV and 25%, with differences under 50% off and 85% right in sign). Trends between faces are barely tested. No measured case had a halogen, a precursor or a large ligand, or was on Mo or a compound.", "That check is of clean faces. Among spectators only two values were checked, water's binding among O on Ru and CO's barrier to burning among O on Rh (with 0.44 of a layer, against the measured 0.5), and the mean absolute error was 0.18 eV (20% of the mean size) in rev-vdW-DF2, 0.33 (37%) in r²SCAN+rVV10, 0.18 (21%) in optB88-vdW and 0.27 (30%) in RPBE. These are too few for a pass.", "A lower arrangement may exist. A fragment that is no step's reactant has seldom had such a start.", "Of 161 random states and tops on covered faces, a search twice as long from another seed found one lower by over 0.1 eV for 29 (18%), by 1.12 eV at most, and only a higher one for 25. It found one for 1 of the 2 that had none.", "In 14 random cases with no spin in the narrower cells, VASP's r²SCAN+rVV10 gave the saddles' heights over their two ends within 0.008 eV of this program's on average (1.0% of their mean size), and 0.04 eV at worst."], "search": "The learned potential PET-MAD relaxed 73 starts, and then 32 changes to the lowest. Some were set aside, as a spectator broke up (14 starts). Another learned potential relaxed the lowest again. DFT relaxed 4 of the proposed structures.", "reaction": "NH3(g) → N* + 1.5 H2(g)", "its_energy_eV": {"covered": {"rev-vdW-DF2": 0.33, "r²SCAN+rVV10": 0.34, "optB88-vdW": 0.33, "RPBE": 0.79, "range": "0.46 eV, 103% of their mean size (0.01 eV without RPBE)", "signs": "agree"}, "clean": {"rev-vdW-DF2": 0.35, "r²SCAN+rVV10": 0.34, "optB88-vdW": 0.36, "RPBE": 0.77}}, "rise_from_the_clean_face_eV": {"rev-vdW-DF2": -0.02, "r²SCAN+rVV10": -0.01, "optB88-vdW": -0.03, "RPBE": 0.02, "range": "0.05 eV, of values near zero (0.02 eV without RPBE)", "signs": "too near zero to tell"}, "in_rev-vdW-DF2": {"bonded": "N to 3 Rh", "bonded_on_the_clean_face": "N to 3 Rh", "bonds_to_the_slab_Å": {"N1–Rh(s)": [1.91, 1.91, 1.91]}, "bader_charge_e": -0.72, "work_function_eV": {"the_layer_alone": 3.09, "with_it": 3.13}, "wavenumbers_cm-1": "457 464 520", "to_the_nearest_spectators_Å": ["N1–N(l) 3.36", "N1–N(l) 3.41", "N1–H(l) 4.24"], "structure_Å": "N1 0.00 0.00 0.97; Rh(s) 1.38 -0.82 -0.06; Rh(s) 0.00 1.60 -0.06; Rh(s) -1.38 -0.82 -0.06; N(l) 2.84 1.45 2.03; N(l) -2.90 1.45 2.03; H(l) 1.86 -3.62 2.17"}, "notes": ["Some of the clean face's values are from a cell of another width."], "run_times": ["a search for a fragment's layers with the learned potential PET-MAD (220 atoms): 6,507 s on 16 vCPUs (AMD EPYC).", "anneals by molecular dynamics, and relaxations with a learned potential, and not DFT (160 atoms): 91 s on one shared H100.", "relaxations with a learned potential, and not DFT, 2 runs (160 to 161 atoms): 2 s each on one shared H100.", "rev-vdW-DF2 relaxation of a slab in our DFT code, 8 runs (160 to 161 atoms): 225 to 757 s each on 16 vCPUs (AMD EPYC, Intel Xeon).", "rev-vdW-DF2 single point on a slab in our DFT code, with a search for lower electronic states, 3 runs (160 to 161 atoms): 145 to 2,360 s each on 16 vCPUs (AMD EPYC, Intel Xeon).", "a search for a fragment's poses with the learned potential PET-MAD (101 atoms): 103 s on 16 vCPUs (Intel Xeon).", "a search for a fragment's poses among spectators with the learned potential PET-MAD (161 atoms): 718 s on 16 vCPUs (AMD EPYC).", "r²SCAN+rVV10 single point on a slab in our DFT code, with a search for lower electronic states, 2 runs (160 to 161 atoms): 426 to 493 s each on 16 vCPUs (AMD EPYC).", "optB88-vdW single point on a slab in our DFT code, with a search for lower electronic states, 2 runs (160 to 161 atoms): 123 to 130 s each on 16 vCPUs (AMD EPYC).", "RPBE single point on a slab in our DFT code, with a search for lower electronic states, 2 runs (160 to 161 atoms): 89 to 175 s each on 16 vCPUs (AMD EPYC, Intel Xeon).", "rev-vdW-DF2 force constants of an adsorbate by finite differences in our DFT code (161 atoms): 222 s on 16 vCPUs (AMD EPYC)."]}